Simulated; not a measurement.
{"material": "amorphous Ca₀.₇Y₀.₃O₀.₈₄N₀.₂₁ on GaN", "family": "amorphous insulators on GaN and silicon carbide", "design": {"channel": "GaN", "host": "Ca", "guest": "Y", "share": 0.3, "nitrogen": 0.2}, "what": "one periodic stack of amorphous Ca₀.₇Y₀.₃O₀.₈₄N₀.₂₁ and GaN(0001), with two interfaces", "formula": "Ca39Ga120Y17H18N133O54", "method": "Quenched from the melt with the learned potential PET-MAD, and partly relaxed in r²SCAN with the channel's inner planes held. The barriers use this stack's line-up, HSE06 edges for the channel, and dielectric-dependent PBE0 edges for the vibrating glass. The channel is two mirrored halves, whose backs are capped with hydrogen and face each other across a gap.", "check_against_measurements": {"summary": "Barriers for holes were compared with 18 photoemission values from three groups, mostly of simple oxides on GaN. A change of insulator within one group's values was 0.63 eV off, against 1.03 eV for predicting no change, but among the metal oxides alone it was hardly better than predicting no change. Barriers for electrons failed the same check (1.6 eV off, no better than no change), and oxynitrides, the interface's own dipole and the other properties are unchecked.", "properties": {"barrier for holes": {"bar": "missed, with an error in a change of 0.63 eV, where 0.5 was allowed and predicting no change gives 1.03", "least_change_taken_as_resolved": "0.65 eV"}}, "failed": {"barrier for electrons": "an error in a change of 1.63 eV, against a bar of 0.50 and 1.60 for predicting no change"}}, "known_limit": "Against 12 measured cases on GaN and SiC, ten of this method's conduction edges were within about 0.8 eV, as often high as low. MgO's was about 3 eV too low, and that of an oxide of Al and Ti 1.5 eV too high. So a change in the barrier for electrons between insulators was no better than predicting none.", "caveats": ["By our own rule, a cell is partly crystallised if its cations' strongest Bragg peak is over half a perfect crystal's. Glassy ones have 0.15 to 0.4 of it, and some lie between.", "The hybrid's gaps of these glasses can miss those of real films by about 2 eV either way. Silica's is 9.9 eV against a measured 8.9 (Afanas'ev and Stesmans, 2000), and MgO's barriers on GaN are 2.3 eV for holes and 0.1 for electrons, against a measured 1.2 and 2.8 (Supardan and colleagues, 2019)."], "quench_ps": 13.8, "partly_crystallised": false, "strongest_bragg_peak_of_the_cations": 0.448, "barriers_ev": {"electrons": 0.298, "holes": -0.496}, "r2scan_gap_at_one_k_point_ev": 0.823, "largest_force_left_ev_angstrom": 0.402, "structure_from_learned_potential": {"lattice_angstrom": [[9.567, 5.524, 0.0], [-9.567, 5.524, 0.0], [0.0, 0.0, 50.831]], "sites_fractional": [["Ga", 0.9891, 0.4858, 0.5538], ["Ga", 0.1751, 0.83, 0.5535], ["Ga", 0.9866, 0.0133, 0.553], ["Ga", 0.1765, 0.3433, 0.5533], ["Ga", 0.3438, 0.6713, 0.5489], ["Ga", 0.32, 0.1562, 0.5541], ["Ga", 0.5065, 0.528, 0.5538], ["Ga", 0.653, 0.8175, 0.5519], ["Ga", 0.5108, 0.0137, 0.553], ["Ga", 0.6691, 0.3398, 0.5455], ["Ga", 0.8455, 0.682, 0.5533], ["Ga", 0.8461, 0.1536, 0.554], ["N", 0.1631, 0.6559, 0.5404], ["N", 0.3386, 0.0023, 0.5401], ["N", 0.1651, 0.1715, 0.54], ["N", 0.3381, 0.5039, 0.5376], ["N", 0.5002, 0.8443, 0.5386], ["N", 0.4956, 0.3379, 0.5444], ["N", 0.6776, 0.6667, 0.5378], ["N", 0.8154, 0.9835, 0.5366], ["N", 0.681, 0.1757, 0.5401], ["N", 0.8371, 0.5088, 0.5394], ["N", 0.0133, 0.8483, 0.5414], ["N", 0.0027, 0.3294, 0.5402], ["Ga", 0.1656, 0.665, 0.5013], ["Ga", 0.3338, 0.9997, 0.5015], ["Ga", 0.1657, 0.1671, 0.5015], ["Ga", 0.3331, 0.4994, 0.5], ["Ga", 0.5012, 0.8355, 0.5004], ["Ga", 0.4968, 0.334, 0.5013], ["Ga", 0.6688, 0.6672, 0.5004], ["Ga", 0.8314, 0.9979, 0.4998], ["Ga", 0.6691, 0.1653, 0.5008], ["Ga", 0.8364, 0.504, 0.5004], ["Ga", 0.0021, 0.8364, 0.5021], ["Ga", 0.0004, 0.3326, 0.5016], ["N", 0.0, 0.5, 0.4883], ["N", 0.1667, 0.8333, 0.4883], ["N", 0.0, 0.0, 0.4883], ["N", 0.1667, 0.3333, 0.4883], ["N", 0.3333, 0.6667, 0.4883], ["N", 0.3333, 0.1667, 0.4883], ["N", 0.5, 0.5, 0.4883], ["N", 0.6667, 0.8333, 0.4883], ["N", 0.5, 0.0, 0.4883], ["N", 0.6667, 0.3333, 0.4883], ["N", 0.8333, 0.6667, 0.4883], ["N", 0.8333, 0.1667, 0.4883], ["Ga", 0.0, 0.5, 0.4498], ["Ga", 0.1667, 0.8333, 0.4498], ["Ga", 0.0, 0.0, 0.4498], ["Ga", 0.1667, 0.3333, 0.4498], ["Ga", 0.3333, 0.6667, 0.4498], ["Ga", 0.3333, 0.1667, 0.4498], ["Ga", 0.5, 0.5, 0.4498], ["Ga", 0.6667, 0.8333, 0.4498], ["Ga", 0.5, 0.0, 0.4498], ["Ga", 0.6667, 0.3333, 0.4498], ["Ga", 0.8333, 0.6667, 0.4498], ["Ga", 0.8333, 0.1667, 0.4498], ["N", 0.1667, 0.6667, 0.4372], ["N", 0.3333, 1.0, 0.4372], ["N", 0.1667, 0.1667, 0.4372], ["N", 0.3333, 0.5, 0.4372], ["N", 0.5, 0.8333, 0.4372], ["N", 0.5, 0.3333, 0.4372], ["N", 0.6667, 0.6667, 0.4372], ["N", 0.8333, 1.0, 0.4372], ["N", 0.6667, 0.1667, 0.4372], ["N", 0.8333, 0.5, 0.4372], ["N", 0.0, 0.8333, 0.4372], ["N", 1.0, 0.3333, 0.4372], ["Ga", 0.1667, 0.6667, 0.3987], ["Ga", 0.3333, 1.0, 0.3987], ["Ga", 0.1667, 0.1667, 0.3987], ["Ga", 0.3333, 0.5, 0.3987], ["Ga", 0.5, 0.8333, 0.3987], ["Ga", 0.5, 0.3333, 0.3987], ["Ga", 0.6667, 0.6667, 0.3987], ["Ga", 0.8333, 1.0, 0.3987], ["Ga", 0.6667, 0.1667, 0.3987], ["Ga", 0.8333, 0.5, 0.3987], ["Ga", 0.0, 0.8333, 0.3987], ["Ga", 1.0, 0.3333, 0.3987], ["N", 0.0, 0.5, 0.3861], ["N", 0.1667, 0.8333, 0.3861], ["N", 0.0, 0.0, 0.3861], ["N", 0.1667, 0.3333, 0.3861], ["N", 0.3333, 0.6667, 0.3861], ["N", 0.3333, 0.1667, 0.3861], ["N", 0.5, 0.5, 0.3861], ["N", 0.6667, 0.8333, 0.3861], ["N", 0.5, 0.0, 0.3861], ["N", 0.6667, 0.3333, 0.3861], ["N", 0.8333, 0.6667, 0.3861], ["N", 0.8333, 0.1667, 0.3861], ["Ga", 0.0, 0.5, 0.3476], ["Ga", 0.1667, 0.8333, 0.3476], ["Ga", 0.0, 0.0, 0.3476], ["Ga", 0.1667, 0.3333, 0.3476], ["Ga", 0.3333, 0.6667, 0.3476], ["Ga", 0.3333, 0.1667, 0.3476], ["Ga", 0.5, 0.5, 0.3476], ["Ga", 0.6667, 0.8333, 0.3476], ["Ga", 0.5, 0.0, 0.3476], ["Ga", 0.6667, 0.3333, 0.3476], ["Ga", 0.8333, 0.6667, 0.3476], ["Ga", 0.8333, 0.1667, 0.3476], ["N", 0.1667, 0.6667, 0.335], ["N", 0.3333, 1.0, 0.335], ["N", 0.1667, 0.1667, 0.335], ["N", 0.3333, 0.5, 0.335], ["N", 0.5, 0.8333, 0.335], ["N", 0.5, 0.3333, 0.335], ["N", 0.6667, 0.6667, 0.335], ["N", 0.8333, 1.0, 0.335], ["N", 0.6667, 0.1667, 0.335], ["N", 0.8333, 0.5, 0.335], ["N", 0.0, 0.8333, 0.335], ["N", 1.0, 0.3333, 0.335], ["H", 0.3333, 1.0, 0.3149], ["H", 0.1667, 0.1667, 0.3149], ["H", 0.3333, 0.5, 0.3149], ["H", 0.5, 0.8333, 0.3149], ["H", 0.6667, 0.6667, 0.3149], ["H", 0.6667, 0.1667, 0.3149], ["H", 0.8333, 0.5, 0.3149], ["H", 0.0, 0.8333, 0.3149], ["H", 1.0, 0.3333, 0.3149], ["Ga", 0.9817, 0.4886, 0.9985], ["Ga", 0.177, 0.8289, 0.9983], ["Ga", 0.0181, 0.0024, 0.9969], ["Ga", 0.1611, 0.3311, 0.0072], ["Ga", 0.335, 0.6725, 0.0058], ["Ga", 0.3071, 0.1504, 0.9988], ["Ga", 0.5037, 0.4954, 0.0058], ["Ga", 0.6544, 0.8241, 0.9987], ["Ga", 0.5054, 0.0128, 0.9991], ["Ga", 0.6623, 0.3362, 0.9984], ["Ga", 0.8416, 0.6804, 0.9975], ["Ga", 0.8361, 0.1525, 0.9939], ["N", 0.1583, 0.6528, 0.0124], ["N", 0.3343, 0.9996, 0.0125], ["N", 0.16, 0.1693, 0.0163], ["N", 0.3346, 0.5011, 0.0112], ["N", 0.498, 0.8403, 0.0136], ["N", 0.485, 0.3199, 0.0122], ["N", 0.6654, 0.6647, 0.0129], ["N", 0.8333, 0.9875, 0.0102], ["N", 0.678, 0.1742, 0.0109], ["N", 0.8277, 0.5047, 0.0121], ["N", 0.0136, 0.8365, 0.0124], ["N", 0.9927, 0.3287, 0.0117], ["Ga", 0.163, 0.6655, 0.0513], ["Ga", 0.3334, 0.9993, 0.0506], ["Ga", 0.1658, 0.1643, 0.0531], ["Ga", 0.3337, 0.5002, 0.0531], ["Ga", 0.5024, 0.837, 0.0519], ["Ga", 0.4982, 0.3287, 0.0512], ["Ga", 0.6696, 0.669, 0.0514], ["Ga", 0.835, 0.9994, 0.0492], ["Ga", 0.6695, 0.1681, 0.0497], ["Ga", 0.832, 0.5012, 0.0503], ["Ga", 0.0021, 0.8345, 0.0503], ["Ga", 0.9954, 0.3321, 0.051], ["N", 0.0, 0.5, 0.0637], ["N", 0.1667, 0.8333, 0.0637], ["N", 0.0, 0.0, 0.0637], ["N", 0.1667, 0.3333, 0.0637], ["N", 0.3333, 0.6667, 0.0637], ["N", 0.3333, 0.1667, 0.0637], ["N", 0.5, 0.5, 0.0637], ["N", 0.6667, 0.8333, 0.0637], ["N", 0.5, 0.0, 0.0637], ["N", 0.6667, 0.3333, 0.0637], ["N", 0.8333, 0.6667, 0.0637], ["N", 0.8333, 0.1667, 0.0637], ["Ga", 0.0, 0.5, 0.1022], ["Ga", 0.1667, 0.8333, 0.1022], ["Ga", 0.0, 0.0, 0.1022], ["Ga", 0.1667, 0.3333, 0.1022], ["Ga", 0.3333, 0.6667, 0.1022], ["Ga", 0.3333, 0.1667, 0.1022], ["Ga", 0.5, 0.5, 0.1022], ["Ga", 0.6667, 0.8333, 0.1022], ["Ga", 0.5, 0.0, 0.1022], ["Ga", 0.6667, 0.3333, 0.1022], ["Ga", 0.8333, 0.6667, 0.1022], ["Ga", 0.8333, 0.1667, 0.1022], ["N", 0.1667, 0.6667, 0.1148], ["N", 0.3333, 1.0, 0.1148], ["N", 0.1667, 0.1667, 0.1148], ["N", 0.3333, 0.5, 0.1148], ["N", 0.5, 0.8333, 0.1148], ["N", 0.5, 0.3333, 0.1148], ["N", 0.6667, 0.6667, 0.1148], ["N", 0.8333, 1.0, 0.1148], ["N", 0.6667, 0.1667, 0.1148], ["N", 0.8333, 0.5, 0.1148], ["N", 0.0, 0.8333, 0.1148], ["N", 1.0, 0.3333, 0.1148], ["Ga", 0.1667, 0.6667, 0.1533], ["Ga", 0.3333, 1.0, 0.1533], ["Ga", 0.1667, 0.1667, 0.1533], ["Ga", 0.3333, 0.5, 0.1533], ["Ga", 0.5, 0.8333, 0.1533], ["Ga", 0.5, 0.3333, 0.1533], ["Ga", 0.6667, 0.6667, 0.1533], ["Ga", 0.8333, 1.0, 0.1533], ["Ga", 0.6667, 0.1667, 0.1533], ["Ga", 0.8333, 0.5, 0.1533], ["Ga", 0.0, 0.8333, 0.1533], ["Ga", 1.0, 0.3333, 0.1533], ["N", 0.0, 0.5, 0.1659], ["N", 0.1667, 0.8333, 0.1659], ["N", 0.0, 0.0, 0.1659], ["N", 0.1667, 0.3333, 0.1659], ["N", 0.3333, 0.6667, 0.1659], ["N", 0.3333, 0.1667, 0.1659], ["N", 0.5, 0.5, 0.1659], ["N", 0.6667, 0.8333, 0.1659], ["N", 0.5, 0.0, 0.1659], ["N", 0.6667, 0.3333, 0.1659], ["N", 0.8333, 0.6667, 0.1659], ["N", 0.8333, 0.1667, 0.1659], ["Ga", 0.0, 0.5, 0.2044], ["Ga", 0.1667, 0.8333, 0.2044], ["Ga", 0.0, 0.0, 0.2044], ["Ga", 0.1667, 0.3333, 0.2044], ["Ga", 0.3333, 0.6667, 0.2044], ["Ga", 0.3333, 0.1667, 0.2044], ["Ga", 0.5, 0.5, 0.2044], ["Ga", 0.6667, 0.8333, 0.2044], ["Ga", 0.5, 0.0, 0.2044], ["Ga", 0.6667, 0.3333, 0.2044], ["Ga", 0.8333, 0.6667, 0.2044], ["Ga", 0.8333, 0.1667, 0.2044], ["N", 0.1667, 0.6667, 0.217], ["N", 0.3333, 1.0, 0.217], ["N", 0.1667, 0.1667, 0.217], ["N", 0.3333, 0.5, 0.217], ["N", 0.5, 0.8333, 0.217], ["N", 0.5, 0.3333, 0.217], ["N", 0.6667, 0.6667, 0.217], ["N", 0.8333, 1.0, 0.217], ["N", 0.6667, 0.1667, 0.217], ["N", 0.8333, 0.5, 0.217], ["N", 0.0, 0.8333, 0.217], ["N", 1.0, 0.3333, 0.217], ["H", 0.3333, 1.0, 0.237], ["H", 0.1667, 0.1667, 0.237], ["H", 0.3333, 0.5, 0.237], ["H", 0.5, 0.8333, 0.237], ["H", 0.6667, 0.6667, 0.237], ["H", 0.6667, 0.1667, 0.237], ["H", 0.8333, 0.5, 0.237], ["H", 0.0, 0.8333, 0.237], ["H", 1.0, 0.3333, 0.237], ["Y", 0.7814, 0.546, 0.9382], ["O", 0.189, 0.4405, 0.8536], ["O", 0.1284, 0.8723, 0.6375], ["Ca", 0.2365, 0.7464, 0.6645], ["Ca", 0.9917, 0.2971, 0.7712], ["Ca", 0.9516, 0.2946, 0.8422], ["O", 0.0039, 0.9786, 0.691], ["O", 0.5556, 0.4026, 0.7409], ["Ca", 0.4382, 0.8624, 0.7173], ["O", 0.7942, 0.8678, 0.6381], ["O", 0.4714, 0.5618, 0.8036], ["O", 0.1516, 0.9135, 0.8], ["Ca", 0.9017, 0.7452, 0.6646], ["Ca", 0.0799, 0.1731, 0.9399], ["N", 0.7834, 0.1809, 0.6394], ["O", 0.4976, 0.9933, 0.7556], ["O", 0.2725, 0.1077, 0.5895], ["Ca", 0.417, 0.452, 0.8429], ["Y", 0.482, 0.2595, 0.8817], ["O", 0.0384, 0.9958, 0.9108], ["O", 0.2201, 0.771, 0.86], ["Y", 0.8467, 0.2818, 0.9326], ["O", 0.0467, 0.3593, 0.9125], ["N", 0.8291, 0.257, 0.8046], ["Ca", 0.6804, 0.9748, 0.6118], ["O", 0.7753, 0.5169, 0.6393], ["O", 0.4389, 0.8982, 0.8119], ["Ca", 0.7178, 0.7074, 0.8117], ["Ca", 0.3203, 0.2979, 0.6132], ["Ca", 0.5633, 0.4088, 0.6655], ["O", 0.7022, 0.662, 0.6903], ["Y", 0.7298, 0.3836, 0.818], ["O", 0.4546, 0.8758, 0.6379], ["Ca", 0.8159, 0.5811, 0.877], ["N", 0.8613, 0.7374, 0.9626], ["O", 0.5699, 0.7724, 0.9659], ["Ca", 0.9709, 0.604, 0.7657], ["Ca", 0.2336, 0.081, 0.666], ["Ca", 0.0143, 0.3041, 0.6099], ["N", 0.1193, 0.1968, 0.6404], ["Y", 0.2351, 0.4136, 0.6665], ["N", 0.1829, 0.081, 0.9685], ["Ca", 0.4596, 0.8584, 0.9405], ["Y", 0.0403, 0.706, 0.8276], ["Ca", 0.448, 0.8633, 0.8783], ["N", 0.3621, 0.9837, 0.6917], ["O", 0.9366, 0.497, 0.852], ["N", 0.8725, 0.1311, 0.9581], ["O", 0.3859, 0.0301, 0.9013], ["Y", 0.3462, 0.977, 0.6121], ["N", 0.9186, 0.0863, 0.5839], ["N", 0.3287, 0.6298, 0.6918], ["Y", 0.2892, 0.854, 0.7765], ["Ca", 0.3364, 0.6164, 0.611], ["Ca", 0.0147, 0.9745, 0.611], ["O", 0.1987, 0.39, 0.7463], ["O", 0.3155, 0.2853, 0.6905], ["Ca", 0.1338, 0.5932, 0.94], ["O", 0.0159, 0.6408, 0.6883], ["O", 0.6877, 0.2908, 0.693], ["O", 0.9377, 0.454, 0.9624], ["Y", 0.1308, 0.1975, 0.7197], ["Ca", 0.7528, 0.5287, 0.7193], ["Ca", 0.4798, 0.1826, 0.941], ["O", 0.9895, 0.6209, 0.9119], ["Ca", 0.0047, 0.9418, 0.7683], ["Ca", 0.4224, 0.4608, 0.7621], ["Ca", 0.5553, 0.7278, 0.6697], ["Ca", 0.4346, 0.1803, 0.7247], ["O", 0.8443, 0.5957, 0.8022], ["O", 0.6197, 0.8679, 0.9074], ["O", 0.2124, 0.794, 0.5878], ["O", 0.3955, 0.388, 0.8945], ["O", 0.6813, 0.9843, 0.6956], ["O", 0.868, 0.7143, 0.5893], ["Ca", 0.1198, 0.8552, 0.7152], ["Ca", 0.3499, 0.0538, 0.8235], ["O", 0.9232, 0.4351, 0.5885], ["Y", 0.1436, 0.5284, 0.7193], ["O", 0.5203, 0.0454, 0.9638], ["O", 0.922, 0.4079, 0.7419], ["O", 0.1582, 0.653, 0.7971], ["O", 0.1973, 0.7311, 0.741], ["Ca", 0.1557, 0.2515, 0.8802], ["O", 0.5458, 0.0562, 0.5889], ["O", 0.2146, 0.7899, 0.964], ["O", 0.6735, 0.3195, 0.9121], ["O", 0.4511, 0.5186, 0.6405], ["O", 0.3162, 0.6732, 0.9095], ["O", 0.8536, 0.9196, 0.7994], ["O", 0.7094, 0.6539, 0.9094], ["O", 0.909, 0.7501, 0.7414], ["Ca", 0.7605, 0.8583, 0.9416], ["O", 0.6126, 0.418, 0.8519], ["O", 0.1382, 0.5265, 0.6384], ["O", 0.5443, 0.1985, 0.8043], ["N", 0.9532, 0.8095, 0.8561], ["O", 0.6328, 0.3747, 0.9647], ["O", 0.2254, 0.4005, 0.5882], ["Ca", 0.6817, 0.6547, 0.6142], ["Y", 0.4977, 0.6236, 0.8999], ["Ca", 0.8387, 0.9094, 0.8825], ["Ca", 0.0072, 0.6448, 0.6103], ["Ca", 0.081, 0.8699, 0.9437], ["Y", 0.1642, 0.9362, 0.8808], ["O", 0.9487, 0.1095, 0.8604], ["Ca", 0.9087, 0.426, 0.6645], ["Y", 0.1239, 0.5607, 0.8805], ["O", 0.201, 0.0666, 0.7408], ["Y", 0.5654, 0.0841, 0.6668], ["Y", 0.6262, 0.0671, 0.7918], ["Y", 0.8194, 0.211, 0.7161], ["O", 0.4889, 0.6787, 0.8598], ["O", 0.473, 0.1937, 0.6394], ["Ca", 0.81, 0.8718, 0.7165], ["Ca", 0.0195, 0.0087, 0.8301], ["N", 0.5293, 0.684, 0.5808], ["Ca", 0.342, 0.663, 0.8223], ["Ca", 0.6992, 0.2939, 0.6125], ["O", 0.9177, 0.1044, 0.7413], ["N", 0.2696, 0.1337, 0.8576], ["Y", 0.9141, 0.0942, 0.6618], ["N", 0.017, 0.3035, 0.6925]]}, "structure_after_r2scan": {"lattice_angstrom": [[9.567, 5.524, 0.0], [-9.567, 5.524, 0.0], [0.0, 0.0, 50.831]], "sites_fractional": [["Ga", 0.9883, 0.485, 0.5539], ["Ga", 0.1728, 0.8272, 0.5535], ["Ga", 0.9847, 0.0114, 0.5531], ["Ga", 0.1738, 0.3423, 0.5532], ["Ga", 0.3474, 0.669, 0.5511], ["Ga", 0.3182, 0.1545, 0.5543], ["Ga", 0.5029, 0.5244, 0.5534], ["Ga", 0.6507, 0.8169, 0.5519], ["Ga", 0.5073, 0.0113, 0.5532], ["Ga", 0.6701, 0.3386, 0.5461], ["Ga", 0.8418, 0.6793, 0.5533], ["Ga", 0.8434, 0.1514, 0.5539], ["N", 0.1647, 0.6546, 0.5408], ["N", 0.3358, 0.0005, 0.5401], ["N", 0.1633, 0.17, 0.5401], ["N", 0.3355, 0.5012, 0.5373], ["N", 0.4989, 0.8434, 0.5386], ["N", 0.4957, 0.3361, 0.5443], ["N", 0.6748, 0.666, 0.5379], ["N", 0.8148, 0.9822, 0.5364], ["N", 0.6783, 0.1732, 0.5402], ["N", 0.8362, 0.5082, 0.5392], ["N", 0.0105, 0.8456, 0.5415], ["N", 0.0001, 0.3278, 0.54], ["Ga", 0.1664, 0.6645, 0.5019], ["Ga", 0.3334, 0.9994, 0.5017], ["Ga", 0.1655, 0.1672, 0.5018], ["Ga", 0.3327, 0.4996, 0.5001], ["Ga", 0.5006, 0.8351, 0.5007], ["Ga", 0.4969, 0.3341, 0.5016], ["Ga", 0.6686, 0.6673, 0.5005], ["Ga", 0.8312, 0.9977, 0.4998], ["Ga", 0.6688, 0.165, 0.5011], ["Ga", 0.8362, 0.5039, 0.5006], ["Ga", 0.002, 0.8363, 0.5024], ["Ga", 0.0002, 0.3326, 0.5018], ["N", 0.0, 0.5, 0.4883], ["N", 0.1667, 0.8333, 0.4883], ["N", 0.0, 0.0, 0.4883], ["N", 0.1667, 0.3333, 0.4883], ["N", 0.3333, 0.6667, 0.4883], ["N", 0.3333, 0.1667, 0.4883], ["N", 0.5, 0.5, 0.4883], ["N", 0.6667, 0.8333, 0.4883], ["N", 0.5, 0.0, 0.4883], ["N", 0.6667, 0.3333, 0.4883], ["N", 0.8333, 0.6667, 0.4883], ["N", 0.8333, 0.1667, 0.4883], ["Ga", 0.0, 0.5, 0.4498], ["Ga", 0.1667, 0.8333, 0.4498], ["Ga", 0.0, 0.0, 0.4498], ["Ga", 0.1667, 0.3333, 0.4498], ["Ga", 0.3333, 0.6667, 0.4498], ["Ga", 0.3333, 0.1667, 0.4498], ["Ga", 0.5, 0.5, 0.4498], ["Ga", 0.6667, 0.8333, 0.4498], ["Ga", 0.5, 0.0, 0.4498], ["Ga", 0.6667, 0.3333, 0.4498], ["Ga", 0.8333, 0.6667, 0.4498], ["Ga", 0.8333, 0.1667, 0.4498], ["N", 0.1667, 0.6667, 0.4372], ["N", 0.3333, 1.0, 0.4372], ["N", 0.1667, 0.1667, 0.4372], ["N", 0.3333, 0.5, 0.4372], ["N", 0.5, 0.8333, 0.4372], ["N", 0.5, 0.3333, 0.4372], ["N", 0.6667, 0.6667, 0.4372], ["N", 0.8333, 1.0, 0.4372], ["N", 0.6667, 0.1667, 0.4372], ["N", 0.8333, 0.5, 0.4372], ["N", 0.0, 0.8333, 0.4372], ["N", 1.0, 0.3333, 0.4372], ["Ga", 0.1667, 0.6667, 0.3987], ["Ga", 0.3333, 1.0, 0.3987], ["Ga", 0.1667, 0.1667, 0.3987], ["Ga", 0.3333, 0.5, 0.3987], ["Ga", 0.5, 0.8333, 0.3987], ["Ga", 0.5, 0.3333, 0.3987], ["Ga", 0.6667, 0.6667, 0.3987], ["Ga", 0.8333, 1.0, 0.3987], ["Ga", 0.6667, 0.1667, 0.3987], ["Ga", 0.8333, 0.5, 0.3987], ["Ga", 0.0, 0.8333, 0.3987], ["Ga", 1.0, 0.3333, 0.3987], ["N", 0.0, 0.5, 0.3861], ["N", 0.1667, 0.8333, 0.3861], ["N", 0.0, 0.0, 0.3861], ["N", 0.1667, 0.3333, 0.3861], ["N", 0.3333, 0.6667, 0.3861], ["N", 0.3333, 0.1667, 0.3861], ["N", 0.5, 0.5, 0.3861], ["N", 0.6667, 0.8333, 0.3861], ["N", 0.5, 0.0, 0.3861], ["N", 0.6667, 0.3333, 0.3861], ["N", 0.8333, 0.6667, 0.3861], ["N", 0.8333, 0.1667, 0.3861], ["Ga", 0.0, 0.5, 0.3476], ["Ga", 0.1667, 0.8333, 0.3476], ["Ga", 0.0, 0.0, 0.3476], ["Ga", 0.1667, 0.3333, 0.3476], ["Ga", 0.3333, 0.6667, 0.3476], ["Ga", 0.3333, 0.1667, 0.3476], ["Ga", 0.5, 0.5, 0.3476], ["Ga", 0.6667, 0.8333, 0.3476], ["Ga", 0.5, 0.0, 0.3476], ["Ga", 0.6667, 0.3333, 0.3476], ["Ga", 0.8333, 0.6667, 0.3476], ["Ga", 0.8333, 0.1667, 0.3476], ["N", 0.1667, 0.6667, 0.335], ["N", 0.3333, 1.0, 0.335], ["N", 0.1667, 0.1667, 0.335], ["N", 0.3333, 0.5, 0.335], ["N", 0.5, 0.8333, 0.335], ["N", 0.5, 0.3333, 0.335], ["N", 0.6667, 0.6667, 0.335], ["N", 0.8333, 1.0, 0.335], ["N", 0.6667, 0.1667, 0.335], ["N", 0.8333, 0.5, 0.335], ["N", 0.0, 0.8333, 0.335], ["N", 1.0, 0.3333, 0.335], ["H", 0.3333, 1.0, 0.3149], ["H", 0.1667, 0.1667, 0.3149], ["H", 0.3333, 0.5, 0.3149], ["H", 0.5, 0.8333, 0.3149], ["H", 0.6667, 0.6667, 0.3149], ["H", 0.6667, 0.1667, 0.3149], ["H", 0.8333, 0.5, 0.3149], ["H", 0.0, 0.8333, 0.3149], ["H", 1.0, 0.3333, 0.3149], ["Ga", 0.9813, 0.4894, 0.9988], ["Ga", 0.1786, 0.8284, 0.9985], ["Ga", 0.016, 0.0009, 0.9963], ["Ga", 0.1644, 0.3313, 0.0069], ["Ga", 0.3387, 0.671, 0.0051], ["Ga", 0.3066, 0.1506, 0.9996], ["Ga", 0.5145, 0.4896, 0.0005], ["Ga", 0.6549, 0.824, 0.9985], ["Ga", 0.5068, 0.0182, 0.9993], ["Ga", 0.6599, 0.3426, 0.9993], ["Ga", 0.8435, 0.6861, 0.9976], ["Ga", 0.8375, 0.1558, 0.9939], ["N", 0.1612, 0.6526, 0.0121], ["N", 0.3339, 0.999, 0.0128], ["N", 0.157, 0.1664, 0.0163], ["N", 0.3418, 0.5, 0.0095], ["N", 0.4991, 0.8426, 0.0132], ["N", 0.4821, 0.315, 0.0139], ["N", 0.665, 0.6638, 0.0124], ["N", 0.8331, 0.989, 0.01], ["N", 0.6798, 0.1801, 0.0109], ["N", 0.829, 0.508, 0.0123], ["N", 0.0167, 0.8388, 0.0125], ["N", 0.9959, 0.3309, 0.0116], ["Ga", 0.1635, 0.6653, 0.0511], ["Ga", 0.3335, 0.9996, 0.0507], ["Ga", 0.1654, 0.164, 0.053], ["Ga", 0.336, 0.5002, 0.0519], ["Ga", 0.5026, 0.8375, 0.0516], ["Ga", 0.4976, 0.3298, 0.0516], ["Ga", 0.6681, 0.6674, 0.0507], ["Ga", 0.8349, 0.9992, 0.049], ["Ga", 0.6697, 0.1692, 0.0496], ["Ga", 0.8321, 0.5017, 0.0504], ["Ga", 0.0024, 0.8349, 0.0503], ["Ga", 0.9958, 0.3323, 0.0508], ["N", 0.0, 0.5, 0.0637], ["N", 0.1667, 0.8333, 0.0637], ["N", 0.0, 0.0, 0.0637], ["N", 0.1667, 0.3333, 0.0637], ["N", 0.3333, 0.6667, 0.0637], ["N", 0.3333, 0.1667, 0.0637], ["N", 0.5, 0.5, 0.0637], ["N", 0.6667, 0.8333, 0.0637], ["N", 0.5, 0.0, 0.0637], ["N", 0.6667, 0.3333, 0.0637], ["N", 0.8333, 0.6667, 0.0637], ["N", 0.8333, 0.1667, 0.0637], ["Ga", 0.0, 0.5, 0.1022], ["Ga", 0.1667, 0.8333, 0.1022], ["Ga", 0.0, 0.0, 0.1022], ["Ga", 0.1667, 0.3333, 0.1022], ["Ga", 0.3333, 0.6667, 0.1022], ["Ga", 0.3333, 0.1667, 0.1022], ["Ga", 0.5, 0.5, 0.1022], ["Ga", 0.6667, 0.8333, 0.1022], ["Ga", 0.5, 0.0, 0.1022], ["Ga", 0.6667, 0.3333, 0.1022], ["Ga", 0.8333, 0.6667, 0.1022], ["Ga", 0.8333, 0.1667, 0.1022], ["N", 0.1667, 0.6667, 0.1148], ["N", 0.3333, 1.0, 0.1148], ["N", 0.1667, 0.1667, 0.1148], ["N", 0.3333, 0.5, 0.1148], ["N", 0.5, 0.8333, 0.1148], ["N", 0.5, 0.3333, 0.1148], ["N", 0.6667, 0.6667, 0.1148], ["N", 0.8333, 1.0, 0.1148], ["N", 0.6667, 0.1667, 0.1148], ["N", 0.8333, 0.5, 0.1148], ["N", 0.0, 0.8333, 0.1148], ["N", 1.0, 0.3333, 0.1148], ["Ga", 0.1667, 0.6667, 0.1533], ["Ga", 0.3333, 1.0, 0.1533], ["Ga", 0.1667, 0.1667, 0.1533], ["Ga", 0.3333, 0.5, 0.1533], ["Ga", 0.5, 0.8333, 0.1533], ["Ga", 0.5, 0.3333, 0.1533], ["Ga", 0.6667, 0.6667, 0.1533], ["Ga", 0.8333, 1.0, 0.1533], ["Ga", 0.6667, 0.1667, 0.1533], ["Ga", 0.8333, 0.5, 0.1533], ["Ga", 0.0, 0.8333, 0.1533], ["Ga", 1.0, 0.3333, 0.1533], ["N", 0.0, 0.5, 0.1659], ["N", 0.1667, 0.8333, 0.1659], ["N", 0.0, 0.0, 0.1659], ["N", 0.1667, 0.3333, 0.1659], ["N", 0.3333, 0.6667, 0.1659], ["N", 0.3333, 0.1667, 0.1659], ["N", 0.5, 0.5, 0.1659], ["N", 0.6667, 0.8333, 0.1659], ["N", 0.5, 0.0, 0.1659], ["N", 0.6667, 0.3333, 0.1659], ["N", 0.8333, 0.6667, 0.1659], ["N", 0.8333, 0.1667, 0.1659], ["Ga", 0.0, 0.5, 0.2044], ["Ga", 0.1667, 0.8333, 0.2044], ["Ga", 0.0, 0.0, 0.2044], ["Ga", 0.1667, 0.3333, 0.2044], ["Ga", 0.3333, 0.6667, 0.2044], ["Ga", 0.3333, 0.1667, 0.2044], ["Ga", 0.5, 0.5, 0.2044], ["Ga", 0.6667, 0.8333, 0.2044], ["Ga", 0.5, 0.0, 0.2044], ["Ga", 0.6667, 0.3333, 0.2044], ["Ga", 0.8333, 0.6667, 0.2044], ["Ga", 0.8333, 0.1667, 0.2044], ["N", 0.1667, 0.6667, 0.217], ["N", 0.3333, 1.0, 0.217], ["N", 0.1667, 0.1667, 0.217], ["N", 0.3333, 0.5, 0.217], ["N", 0.5, 0.8333, 0.217], ["N", 0.5, 0.3333, 0.217], ["N", 0.6667, 0.6667, 0.217], ["N", 0.8333, 1.0, 0.217], ["N", 0.6667, 0.1667, 0.217], ["N", 0.8333, 0.5, 0.217], ["N", 0.0, 0.8333, 0.217], ["N", 1.0, 0.3333, 0.217], ["H", 0.3333, 1.0, 0.237], ["H", 0.1667, 0.1667, 0.237], ["H", 0.3333, 0.5, 0.237], ["H", 0.5, 0.8333, 0.237], ["H", 0.6667, 0.6667, 0.237], ["H", 0.6667, 0.1667, 0.237], ["H", 0.8333, 0.5, 0.237], ["H", 0.0, 0.8333, 0.237], ["H", 1.0, 0.3333, 0.237], ["Y", 0.773, 0.5615, 0.9391], ["O", 0.1862, 0.4706, 0.8537], ["O", 0.1164, 0.8655, 0.6375], ["Ca", 0.2234, 0.7411, 0.6651], ["Ca", 0.9732, 0.2786, 0.7704], ["Ca", 0.9541, 0.3261, 0.84], ["O", 0.9924, 0.9703, 0.6913], ["O", 0.5394, 0.3967, 0.7407], ["Ca", 0.4212, 0.858, 0.7185], ["O", 0.7828, 0.8611, 0.638], ["O", 0.4629, 0.5793, 0.8029], ["O", 0.1429, 0.9384, 0.8018], ["Ca", 0.8891, 0.7375, 0.6649], ["Ca", 0.0858, 0.1865, 0.9404], ["N", 0.7723, 0.1754, 0.6397], ["O", 0.4803, 0.0218, 0.7535], ["O", 0.2726, 0.1087, 0.5895], ["Ca", 0.4111, 0.4742, 0.8423], ["Y", 0.4689, 0.2855, 0.884], ["O", 0.0257, 0.0097, 0.9118], ["O", 0.2171, 0.8005, 0.8607], ["Y", 0.8407, 0.2891, 0.9334], ["O", 0.0412, 0.3815, 0.9128], ["N", 0.8229, 0.2875, 0.803], ["Ca", 0.6669, 0.9697, 0.6127], ["O", 0.7633, 0.512, 0.6389], ["O", 0.4297, 0.9289, 0.8089], ["Ca", 0.7066, 0.7279, 0.8132], ["Ca", 0.3076, 0.2922, 0.6141], ["Ca", 0.5482, 0.4044, 0.6672], ["O", 0.6891, 0.6516, 0.6902], ["Y", 0.7252, 0.4103, 0.8209], ["O", 0.4415, 0.8643, 0.6373], ["Ca", 0.8151, 0.6138, 0.878], ["N", 0.8688, 0.7568, 0.9633], ["O", 0.5728, 0.7788, 0.9655], ["Ca", 0.9602, 0.5907, 0.7684], ["Ca", 0.2194, 0.0716, 0.6666], ["Ca", 0.0041, 0.3002, 0.6102], ["N", 0.1048, 0.189, 0.6403], ["Y", 0.2205, 0.4063, 0.6675], ["N", 0.1941, 0.0961, 0.9678], ["Ca", 0.4591, 0.8691, 0.9429], ["Y", 0.0352, 0.7346, 0.8281], ["Ca", 0.435, 0.8903, 0.8821], ["N", 0.3467, 0.9724, 0.6911], ["O", 0.9308, 0.5212, 0.8528], ["N", 0.8756, 0.1419, 0.9581], ["O", 0.3767, 0.057, 0.903], ["Y", 0.3363, 0.9722, 0.6129], ["N", 0.9112, 0.082, 0.5837], ["N", 0.3152, 0.6225, 0.6926], ["Y", 0.2721, 0.8792, 0.7753], ["Ca", 0.328, 0.6137, 0.613], ["Ca", 0.0004, 0.9698, 0.6119], ["O", 0.1841, 0.3774, 0.7472], ["O", 0.3003, 0.2773, 0.6905], ["Ca", 0.1248, 0.5999, 0.9397], ["O", 0.0018, 0.6346, 0.6885], ["O", 0.6746, 0.282, 0.6932], ["O", 0.9269, 0.4607, 0.9628], ["Y", 0.1204, 0.187, 0.7199], ["Ca", 0.7415, 0.5221, 0.7205], ["Ca", 0.4653, 0.1966, 0.9434], ["O", 0.9866, 0.6437, 0.9127], ["Ca", 0.9859, 0.9357, 0.7686], ["Ca", 0.4116, 0.4611, 0.762], ["Ca", 0.5412, 0.7229, 0.671], ["Ca", 0.4264, 0.1713, 0.7259], ["O", 0.8371, 0.6176, 0.8038], ["O", 0.6154, 0.8899, 0.9081], ["O", 0.2016, 0.7915, 0.5881], ["O", 0.3825, 0.411, 0.8975], ["O", 0.6687, 0.9762, 0.6952], ["O", 0.8551, 0.7068, 0.5893], ["Ca", 0.1021, 0.8418, 0.7156], ["Ca", 0.3428, 0.0754, 0.8251], ["O", 0.9148, 0.431, 0.5879], ["Y", 0.1331, 0.5215, 0.7206], ["O", 0.5236, 0.0646, 0.9643], ["O", 0.9117, 0.399, 0.7416], ["O", 0.1522, 0.6814, 0.7983], ["O", 0.1901, 0.7291, 0.7421], ["Ca", 0.15, 0.2857, 0.8807], ["O", 0.5361, 0.0507, 0.589], ["O", 0.2176, 0.798, 0.9639], ["O", 0.666, 0.3373, 0.9178], ["O", 0.4372, 0.5124, 0.6409], ["O", 0.3124, 0.6954, 0.9096], ["O", 0.8494, 0.9363, 0.8], ["O", 0.7028, 0.6701, 0.9108], ["O", 0.8965, 0.7412, 0.7422], ["Ca", 0.7659, 0.8743, 0.9409], ["O", 0.607, 0.4438, 0.8549], ["O", 0.1238, 0.5208, 0.6387], ["O", 0.533, 0.2321, 0.8063], ["N", 0.9482, 0.838, 0.8569], ["O", 0.6081, 0.4181, 0.9699], ["O", 0.2167, 0.3975, 0.5882], ["Ca", 0.6708, 0.6481, 0.615], ["Y", 0.4952, 0.6481, 0.8995], ["Ca", 0.8321, 0.9406, 0.8817], ["Ca", 0.997, 0.6397, 0.6107], ["Ca", 0.0854, 0.8801, 0.943], ["Y", 0.1548, 0.9641, 0.8814], ["O", 0.9469, 0.1414, 0.8598], ["Ca", 0.8987, 0.421, 0.665], ["Y", 0.1177, 0.5874, 0.8805], ["O", 0.1877, 0.0501, 0.7419], ["Y", 0.5527, 0.0779, 0.6676], ["Y", 0.6104, 0.1074, 0.7897], ["Y", 0.8079, 0.204, 0.7157], ["O", 0.4947, 0.7017, 0.8592], ["O", 0.4616, 0.1855, 0.6397], ["Ca", 0.7978, 0.8645, 0.7162], ["Ca", 0.0153, 0.0339, 0.8299], ["N", 0.5144, 0.6778, 0.5796], ["Ca", 0.3433, 0.6966, 0.8215], ["Ca", 0.6851, 0.2888, 0.6141], ["O", 0.9044, 0.0928, 0.7406], ["N", 0.2661, 0.1644, 0.8589], ["Y", 0.9016, 0.0889, 0.6622], ["N", 0.0065, 0.2961, 0.6925]]}, "definitions": "The barrier for holes is the channel's valence edge less the insulator's, and that for electrons is the insulator's conduction edge less the channel's. By our own rule, the glass's valence edge passes over one filled level for every 20 anions, which in oxides usually puts it 0.2 to 0.7 eV under the highest, and with nitrogen can put it further. Its conduction edge passes over up to as many empty levels that are spread over fewer than ten atoms.", "run_times": ["r²SCAN and HSE06 on the channel's crystal (4 atoms): 11 s on 16 vCPUs (Intel Xeon).", "melt, quench and vibrations of the glass with PET-MAD, 6 runs (108 atoms): 2,046 to 4,787 s each on 4 vCPUs (AMD EPYC).", "r²SCAN relaxation of the glass in the DFT code, 6 runs (108 atoms): 193 to 735 s each on 16 vCPUs (Intel Xeon).", "levels of the glass in the DFT code, once with HSE06 and twice with dielectric-dependent PBE0, 6 runs (108 atoms): 384 to 557 s each on 16 vCPUs (Intel Xeon).", "melt and quench of the insulator on the channel with PET-MAD, 10 runs (291 atoms): 634 to 2,072 s each on 16 vCPUs (AMD EPYC, Intel Xeon).", "r²SCAN relaxation of the stack in the DFT code, 10 runs (381 atoms): 616 to 2,050 s each on 16 vCPUs (AMD EPYC, Intel Xeon)."]}